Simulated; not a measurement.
{"formula": "MnRhO4", "space_group": "Cmmm", "property": "electric field gradients and quadrupole couplings", "method": {"name": "r²SCAN+U (U = 1.7 eV on Mn)", "program": "dft", "known_error": "In our tests on 74 crystals, none a known magnet or with a U, 83 quadrupole couplings lay typically 10% from the measured ones, but small ones can be far off, and in four salts with nearly degenerate d orbitals Fe's Mössbauer splittings were mostly 1.6 to 3 times too large."}, "notes": ["The gradients are for atoms at rest. Vzz is the tensor's principal value of largest size. A coupling is the size of eQVzz/h, for the isotope's tabulated quadrupole moment Q (Stone, IAEA, INDC(NDS)-0833, 2021). A site's number counts its element's sites in the structure's order.", "The gradients are those of the magnetic state, whose order, uneven filling of the orbitals or slight distortion can give a site a gradient or an asymmetry that the structure's symmetry forbids. Where it makes a site's atoms differ, the largest is given. An NQR line leaves out the hyperfine field of that order, which would split it.", "The remaining notes are on the crystal's structure and ground state.", "A non-collinear magnetic order, of which none was calculated, may be lower.", "r²SCAN+U can choose the wrong magnetic order, or give one to a crystal that really has none."], "caution": "Some of these results are doubtful; see the notes after them.", "structure": {"cell": {"a": 6.307, "b": 6.304, "c": 2.983}, "sites": [["Mn", "2a", 0, 0, 0], ["Rh", "2c", 0.5, 0, 0.5], ["O", "4h", 0.1882, 0, 0.5], ["O", "4i", 0, 0.2998, 0]], "relaxed_in": "r²SCAN+U (U = 1.7 eV on Mn)", "starting_structure": "a calculated one, made by putting other elements into a structure from the Materials Project or the Crystallography Open Database and relaxing it with the learned potential PET-OMat"}, "values": {"sites": {"Mn": {"Vzz_1e21_V_per_m2": 3.3, "asymmetry": 0.62, "Vzz_axis": "along a", "isotope": "55Mn", "quadrupole_coupling_size_MHz": 26.3, "highest_NQR_line_MHz": 7.42}, "Rh": {"Vzz_1e21_V_per_m2": -8.48, "asymmetry": 0.67}, "O1": {"Vzz_1e21_V_per_m2": -11.8, "asymmetry": 0.33, "isotope": "17O", "quadrupole_coupling_size_MHz": 7.33, "highest_NQR_line_MHz": 2.15}, "O2": {"Vzz_1e21_V_per_m2": -8.48, "asymmetry": 0.28, "isotope": "17O", "quadrupole_coupling_size_MHz": 5.25, "highest_NQR_line_MHz": 1.55}}}, "ground_state": {"method": "r²SCAN+U", "program": "dft", "energy_above_hull_meV_per_atom": 35, "magnetic_order": "ferrimagnetic"}, "notes_on_the_results": {"notes": ["By Löwdin's projections, Mn's d orbitals hold 4.95 electrons, and dxy + dx²−y² − (dxz + dyz)/2 − dz² is 0.00, with z along the axis of Vzz. These counts move charge from anions to cations, so they compare only between sites with like neighbours, and to about 0.03 electron. A positive imbalance makes Vzz more positive, but uneven p orbitals, which aren't counted, often outweigh it.", "At Rh, O1 and O2, a coarser mesh of k-points may change the gradient by up to a quarter, or by 0.04 × 10²¹ V/m² where it is small.", "The remaining notes are on the crystal's structure and ground state.", "Another structure of this formula, one from Alexandria in space group I4_1md, lies 14 meV per atom below the crystal.", "The electrons with a U may settle in several states, and this is the lowest that a search found in this cell.", "The crystal comes out as a metal with its U, which suits insulators: a U favours moments, and an order of charges or orbitals that would open a gap can be missed.", "The ground state leaves out spin–orbit coupling, which is strong on Rh, and can change or remove the moments, and with them the order and any gap."]}, "run_times": {"this_property": ["r²SCAN+U single point with electric field gradients, 2 runs (6 atoms, spin-polarised): 18 s (2,940 k-points) and 57 s (6,156 k-points) on 16 vCPUs (Intel Xeon).", "r²SCAN+U single point (6 atoms, 1,728 k-points, spin-polarised): 21 s on 16 vCPUs (Intel Xeon).", "Together these used 26 vCPU-minutes."]}}